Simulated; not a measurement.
{"formula": "NaLi2CrF6", "space_group": "R3", "property": "magnetocrystalline anisotropy and orbital moments", "method": {"name": "r²SCAN with spin–orbit coupling, in the projected form, by second variation", "program": "dft", "known_error": "On insulators with first-row d³ or high-spin d⁵ ions in our tests, it missed the measured anisotropy by up to 0.35 meV per magnetic atom. On eight of those in the DFT code, second variation missed by up to 0.13 meV, which was half of that crystal's measured value, and gave the wrong sign for one with a tiny anisotropy. r²SCAN has no unique form for spins that can tilt. On 60 random magnets with small cells, in the DFT code but with older PAW data and coarser k-meshes, the spin–orbit part in its multicollinear form, which we trust less, differed from the projected form's by a median of 21%, and had the other sign for 6. In the projected form, second variation came within 10% of self-consistent runs for 56 of the 58 of those that had both."}, "notes": ["These values belong to the calculated collinear order, which may well not be the real one, and another order would have others.", "The anisotropy is for 0 K, and includes the dipolar energy. We haven't tested the orbital moments against measurements.", "The remaining notes are on the crystal's structure and ground state.", "In our tests on five chlorides and bromides, the gap in r²SCAN with a U was up to 1.5 eV too narrow. We have tested no fluoride, whose gap may be several eV too narrow.", "r²SCAN+U can choose the wrong magnetic order, or give one to a crystal that really has none."], "caution": "Some of these results are doubtful; see the notes after them.", "structure": {"cell": {"a": 5.131, "c": 14.176}, "sites": [["Na", "3a", 0, 0, 0], ["Li", "3a", 0, 0, 0.2052], ["Li", "3a", 0, 0, 0.7184], ["Cr", "3a", 0, 0, 0.5115], ["F", "9b", 0.0149, 0.3449, 0.107], ["F", "9b", 0.058, 0.6972, 0.2615]], "relaxed_in": "r²SCAN+U (U = 1 eV on Cr)", "starting_structure": "a calculated one from the Alexandria database"}, "values": {"anisotropy_constant_MJ_per_m3": 0.0026, "anisotropy_energy_meV_per_magnetic_atom": 0.0017, "easy_axis": "c", "direction_is_clear_of_the_known_error": false, "spin_magnetisation_T": 0.32, "orbital_moments_μB": {"spins along c": {"Cr": -0.024}, "spins along a": {"Cr": -0.024}}}, "ground_state": {"method": "r²SCAN+U", "program": "dft", "energy_above_hull_meV_per_atom": 23, "magnetic_order": "ferromagnetic", "kind_of_order_is_decided_in_this_method": false}, "notes_on_the_results": {"notes": ["Spin–orbit coupling is added to the collinear state by second variation. In r²SCAN the spin moments within atomic spheres are Cr 2.39 μB. This calculation leaves out the U, so its moments and gap differ from the ground state's. Without spin–orbit coupling, and on a rough k-mesh, the gap is about 3.8 eV.", "The easy axis comes out as c. Spins at right angles to it, along a, cost 0.0017 meV per magnetic atom more, so K = 0.0026 MJ/m³. K is less than semilocal functionals usually miss by in an insulator, so which direction is easier isn't settled.", "In meV per magnetic atom, the energy along a less that along c is made of +0.0043 from spin–orbit coupling in second variation and −0.0026 from the dipolar fields between the atoms (without a sample's shape). Half the change in each element's spin–orbit energy is Na +0.0000, Li +0.0000, Cr +0.0038, F +0.0005. That splits what two elements cause together equally between them, and would add up to the first part if second order were exact.", "Orbital moments are means over a site's atoms, projected on orthogonalised (Löwdin) atomic orbitals, in second variation, and positive where parallel to the atom's spin.", "The anisotropy field 2|K|/M would be 0.0198 T and the hardness 0.17, but no field, magnetic hardness or energy product is given as a value, since K's sign isn't settled.", "The dipolar part is summed over the spin density of the run without spin–orbit coupling. It leaves out each atom's field on itself, taking an atom to be all the points that lie nearest to it. With touching spheres as the atoms, it would be −0.0021 meV per magnetic atom, in place of −0.0026.", "In its projected form, r²SCAN sees the spin density only along the direction that is being tested, so a tilt of the spins away from that direction has no exchange field.", "The finest k-mesh has 784 points, with a smearing of 0.05 eV. The directions are compared by their free energies at that smearing. The PAW data and the cutoff, of 627 eV, are the defaults of the DFT code.", "The remaining notes are on the crystal's structure and ground state.", "The magnetic order is undecided, since the lowest states are too close to rank with confidence."]}, "run_times": {"this_property": ["r²SCAN single point (10 atoms, 98 k-points, spin-polarised): 31 s on 4 vCPUs (Intel Xeon).", "NumPy and SciPy, dipolar sum over the spin density: 13 s on 4 vCPUs (Intel Xeon).", "r²SCAN single point with force-theorem magnetic anisotropy, continued from the converged state, 2 runs (10 atoms, 98 k-points, spin-polarised): 70 s and 3.4 min (784-point k-mesh for the non-self-consistent bands) on 4 vCPUs (Intel Xeon).", "Together these used 21 vCPU-minutes."]}}